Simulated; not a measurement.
{"formula": "Cs2CdBr4", "space_group": "P2_1/c", "property": "band gap under pressure", "method": {"name": "r²SCAN+rVV10, from cells of slightly less and more volume with the shape and atoms relaxed, at 0 K", "program": "dft", "known_error": "In our tests of r²SCAN on nine mostly stiff crystals without moments, the gap's dE/d ln V was on average 1.0 eV from the measured one and its dE/dP 7 meV per GPa, though a soft crystal's error per GPa can be many times that."}, "notes": ["The remaining notes are on the crystal's structure and ground state.", "The gap of a halide in r²SCAN+rVV10 is typically 25 to 35% too narrow, by our tests."], "caution": "Some of these results are doubtful; see the notes after them.", "structure": {"cell": {"a": 7.709, "b": 10.191, "c": 15.811, "beta": 117.85}, "sites": [["Cs", "4e", 0.0537, 0.0114, 0.3263], ["Cs", "4e", 0.3762, 0.1152, 0.1088], ["Cd", "4e", 0.3315, 0.7202, 0.0741], ["Br", "4e", 0.1167, 0.6683, 0.4097], ["Br", "4e", 0.2219, 0.6896, 0.6952], ["Br", "4e", 0.3278, 0.0324, 0.5842], ["Br", "4e", 0.3201, 0.1817, 0.8682]], "relaxed_in": "r²SCAN+rVV10", "starting_structure": "a calculated one from the Materials Project"}, "values": {"gap_slope_with_pressure_meV_per_GPa": -42.6, "gap_slope_with_log_volume_eV": 0.55, "least_direct_gap_slope_with_log_volume_eV": 0.55, "hydrostatic_bulk_modulus_GPa": 12.9}, "ground_state": {"method": "r²SCAN+rVV10", "program": "dft", "energy_above_hull_meV_per_atom": 21, "band_gap_eV": 3.93, "magnetic_order": "none"}, "notes_on_the_results": {"notes": ["With 2% less and more volume (steps of 0.02 in ln V), and the shape and atoms relaxed, the pressure changes by +0.27 and −0.24 GPa, which is a bulk modulus of 12.9 GPa. Each 1% of volume changes a by 0.42%, b by 0.19% and c by 0.40%, and the angles too.", "The r²SCAN+rVV10 gap changes by −12 meV when squeezed and by +10 meV when stretched, so dE/d ln V is 0.55 eV and dE/dP is −42.6 meV per GPa.", "The gap stays direct, so the least direct gap has nearly the same slope.", "Its elastic constants didn't settle whether the structure is mechanically stable, and these results are for it with its symmetry kept.", "A slope of under 1 eV in the volume is within the method's error, so even its sign is unsure.", "The remaining notes are on the crystal's structure and ground state.", "Another structure of this formula, one built by analogy with a form of Cs₂CdCl₄, in space group I4/mmm, lies 15 meV per atom below the crystal."]}, "run_times": {"this_property": ["r²SCAN+rVV10 relaxation in a fixed cell, 9 runs (28 atoms, 40 k-points): from 22 s (1 step) to 2.4 min (4 steps) on 16 vCPUs, summing to 7.6 min.", "r²SCAN+rVV10 single point with band energies, 3 runs (28 atoms, 12 k-points): from 14 s (bands at 18 k-points) to 33 s (bands at 22 k-points) on 16 vCPUs, summing to 65 s.", "Together these used 2.3 vCPU-hours."]}}